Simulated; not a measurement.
{"formula": "Tl2Au4S3", "space_group": "Pmmn", "property": "electronic permittivity and Born charges", "method": {"name": "HSE06 perturbation theory, with the ions held, on the structure from r²SCAN", "program": "dft", "known_error": "In our tests of HSE06 on 19 crystals without moments, the electronic permittivity was typically 2% from the measured one, and at worst 35% too low."}, "notes": ["The indices and the reflectance, at normal incidence, hold well below the gap and above the vibrations, and the polarisability is by Clausius and Mossotti's relation. A single permittivity is a mean over directions, and the single index and the reflectance follow from the mean electronic permittivity. The principal indices are listed lowest first, and the birefringence is their spread.", "Tensors have x along a and y in the plane of a and b, and a Born tensor is that of the atom at its site's listed position, with a row for each direction of the field. An element's sites are numbered in the structure's order.", "The structure's stability wasn't tested in HSE06.", "The values leave out spin–orbit coupling.", "The remaining notes are on the crystal's structure and ground state.", "The gap in r²SCAN is typically 20 to 30% too narrow, by our tests.", "With spin–orbit coupling a gap in r²SCAN is usually too narrow, so it needn't be nearer the real one than the gap without."], "caution": "Some of these results are doubtful; see the notes after them.", "values": {"electronic_permittivity": 8.93, "refractive_index": 2.99, "principal_refractive_indices": [2.854, 3.001, 3.102], "birefringence": 0.248, "reflectance_below_the_gap": 0.248, "electronic_polarisability_Å3_per_formula_unit": 38.4, "electronic_permittivity_tensor": [[9.63, 0, 0], [0, 8.15, 0], [0, 0, 9.0]], "born_charges_e": [{"site": "Tl", "mean": 2.1, "tensor": [[2.06, 0, 0.11], [0, 2.09, 0], [0.1, 0, 2.16]]}, {"site": "Au1", "mean": 0.28, "tensor": [[1.06, -0.36, 0.72], [0.07, -0.47, -0.45], [0.77, -0.5, 0.25]]}, {"site": "Au2", "mean": 0.18, "tensor": [[-0.59, 0, 0], [0, 0.48, 0.68], [0, 0.78, 0.65]]}, {"site": "S1", "mean": -2.02, "tensor": [[-1.78, 0, 0], [0, -1.55, 0], [0, 0, -2.74]]}, {"site": "S2", "mean": -1.55, "tensor": [[-1.64, 0, 0], [0, -1.33, 0.03], [0, 0.14, -1.68]]}]}, "structure": {"origin_choice": 2, "cell": {"a": 7.574, "b": 12.181, "c": 4.804}, "sites": [["Tl", "4f", 0.5257, 0.25, 0.2615], ["Au", "4c", 0, 0, 0], ["Au", "4e", 0.25, 0.0918, 0.5551], ["S", "2a", 0.25, 0.25, 0.8245], ["S", "4e", 0.25, 0.5568, 0.2487]], "relaxed_in": "r²SCAN", "starting_structure": "a measured one from the Crystallography Open Database"}, "ground_state": {"method": "r²SCAN", "program": "dft", "energy_above_hull_meV_per_atom": 0, "magnetic_order": "none"}, "notes_on_the_results": {"notes": ["Those differ slightly, which adds to the error of any difference between the runs, and can by itself fail a check.", "The field's k-mesh was a little too coarse. So HSE06's response is corrected by two thirds of the change that r²SCAN shows from that mesh to a converged one, since HSE06's electronic permittivity changed by about that share in our tests. Uncorrected, the mean electronic permittivity is 8.73.", "Where the gap without exact exchange is narrow or closed, as it is here, HSE06's electronic permittivity can be far off.", "The remaining notes are on the crystal's structure and ground state.", "Its volume ends 6% larger than in the measured structure from which it began, which is beyond the usual error."]}, "run_times": {"this_property": ["HSE06 single point (18 atoms, 24 k-points): 71 s on 16 vCPUs (Intel Xeon).", "HSE06 DFPT permittivity and Born charges with their ground state (18 atoms, 24 k-points): 34 min on 32 vCPUs (Intel Xeon).", "r²SCAN DFPT permittivity and Born charges with their ground state (18 atoms, 24 k-points): 3.0 min on 16 vCPUs (Intel Xeon).", "r²SCAN DFPT permittivity and Born charges with their ground state (18 atoms, 60 k-points, further k-points of its own for the field's response): 84 s on 16 vCPUs (AMD EPYC).", "Together these used 19 vCPU-hours."]}}